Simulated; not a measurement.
{"formula": "Mg3MoO6", "space_group": "R3", "property": "dielectric response", "method": {"name": "r²SCAN perturbation theory, at 0 K", "program": "dft", "known_error": "In our tests against measurements, in r²SCAN, electronic permittivities under 5, in transition metals' compounds, were typically 10% off (4 crystals), and static ones under 20 were 4% off (85, mostly measured at room temperature)."}, "notes": ["The indices and the reflectance, at normal incidence, hold well below the gap and above the vibrations, and the polarisability is by Clausius and Mossotti's relation. A single permittivity is a mean over directions, and the single index and the reflectance follow from the mean electronic permittivity. The principal indices are listed lowest first, and the birefringence is their spread.", "Tensors have x along a and y in the plane of a and b, and a Born tensor is that of the atom at its site's listed position, with a row for each direction of the field. An element's sites are numbered in the structure's order.", "The listed frequencies are harmonic, at Γ and transverse, with each degenerate set given once. Stability away from Γ wasn't calculated.", "The static permittivity is for a cell that keeps its shape, so it leaves out any part from a piezoelectric strain.", "The remaining notes are on the crystal's structure and ground state.", "The gap in r²SCAN is typically 20 to 30% too narrow, by our tests."], "structure": {"cell": {"a": 5.125, "c": 13.8}, "sites": [["Mg", "3a", 0, 0, 0], ["Mg", "3a", 0, 0, 0.2163], ["Mg", "3a", 0, 0, 0.505], ["Mo", "3a", 0, 0, 0.7085], ["O", "9b", 0.034, 0.3337, 0.7737], ["O", "9b", 0.0453, 0.6736, 0.2799]], "relaxed_in": "r²SCAN", "starting_structure": "a calculated one from the Alexandria database"}, "values": {"static_permittivity": 17.2, "electronic_permittivity": 4.25, "ionic_permittivity": 13.0, "refractive_index": 2.06, "principal_refractive_indices": [2.046, 2.07, 2.07], "birefringence": 0.023, "reflectance_below_the_gap": 0.12, "electronic_polarisability_Å3_per_formula_unit": 13.0, "static_permittivity_tensor": [[15.8, 0, 0], [0, 15.8, 0], [0, 0, 20.1]], "electronic_permittivity_tensor": [[4.28, 0, 0], [0, 4.28, 0], [0, 0, 4.19]], "born_charges_e": [{"site": "Mg1", "mean": 2.0, "tensor": [[2.41, 0, 0], [0, 2.41, 0], [0, 0, 1.17]]}, {"site": "Mg2", "mean": 2.64, "tensor": [[2.53, -0.6, 0], [0.6, 2.53, 0], [0, 0, 2.84]]}, {"site": "Mg3", "mean": 2.22, "tensor": [[1.92, 0.42, 0], [-0.42, 1.92, 0], [0, 0, 2.82]]}, {"site": "Mo", "mean": 6.53, "tensor": [[6.76, 0.17, 0], [-0.17, 6.76, 0], [0, 0, 6.07]]}, {"site": "O1", "mean": -2.24, "tensor": [[-1.73, 0.71, 0.46], [0.7, -3.0, -0.85], [0.66, -1.09, -1.98]]}, {"site": "O2", "mean": -2.22, "tensor": [[-2.83, -0.08, -1.0], [-0.07, -1.52, 0.15], [-0.78, 0.15, -2.32]]}], "infrared_active_frequencies_cm-1": [203, 229, 243, 257, 294, 319, 330, 370, 377, 397, 418, 421, 492, 551, 585, 608, 647, 791], "permittivity_that_each_adds": [0.55, 2.48, 3.4, 0.34, 0.55, 0.32, 0.77, 0.33, 0.63, 0.0, 0.22, 1.1, 1.18, 0.22, 0.08, 0.26, 0.53, 0.01], "other_optical_frequencies_cm-1": [], "highest_polar_longitudinal_frequency_cm-1": 811}, "ground_state": {"method": "r²SCAN", "program": "dft", "energy_above_hull_meV_per_atom": 44, "magnetic_order": "none"}, "notes_on_the_results": {"notes": ["Of the 13.0 that the ions add to the mean permittivity, 3.40 comes from the vibration at 243 cm⁻¹ (kinetic energy 53% Mg and 46% O), 2.48 from that at 229 cm⁻¹ (61% O, 26% Mg and 13% Mo) and 1.18 from that at 492 cm⁻¹ (90% O). The lowest vibration that adds 0.1 or more is at 203 cm⁻¹ (69% Mg and 26% Mo), and adds 0.55. The polar vibrations' mean frequency, weighted by what each adds and taken over inverse squares, is 283 cm⁻¹.", "The lowest optical vibration's kinetic energy is 69% Mg and 26% Mo, and the highest one's 99% O."]}, "run_times": {"this_property": ["r²SCAN DFPT Γ-point phonons, permittivity and Born charges with their ground state (10 atoms, 162 k-points, further k-points of its own for the field's response): 64 s on 4 vCPUs (Intel Xeon Platinum 8259CL)."]}}